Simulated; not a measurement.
{"formula": "La8Co3Ru", "space_group": "Cm", "property": "relaxed structure and formation energy", "method": {"name": "r²SCAN", "program": "our DFT code", "known_error": "On alloys and other crystals with few anions or none in our tests, it missed measured formation enthalpies by 0.05 eV per atom and volumes by 1.5% on average. Its competing phases and elements may have used any of our builds. Put on one zero, their energies agreed within 0.13 meV per atom in nine of ten, but about one magnetic run in fifty ended in another state."}, "notes": ["A learned potential took the relaxation's first steps, and DFT finished it. No distortion of lower symmetry was looked for, except any that an order of spins or orbitals brings, so the crystal may be unstable against one.", "The hull is built from a list of measured and predicted phases of these elements, in the same method. Most of those were relaxed by a learned potential and then loosely by DFT, which in a few left the potential's cell as it was.", "In our tests the cohesive energies of 22 transition metals missed by 0.4 eV per atom on average, and a compound carries its elements' errors in proportion.", "The states at the Fermi level are averaged over about 0.1 eV.", "A label such as La1 counts that element's sites, in the structure's order.", "The formation energy is relative to double hcp La, ferromagnetic fcc Co (lower in r²SCAN than its usual form) and hcp Ru.", "Our list of phases has no other structure of this formula, so none was compared.", "r²SCAN puts the magnetic metals Cr, Fe and Co too low in energy beside many of their compounds, so one that has been made can seem unstable, most of all where that element is among its competing phases. In our tests, the formation energies of CoSb, Co₂P, Zr₂Co, HfCo₂, FeGe, FeSi and Cr₃Si lay about 0.1 to 0.2 eV per atom above measured ones, but those of Pt's alloys with Cr or Fe (CrPt₃, FePt, FePt₃ and Fe₃Pt) lay about as far below."], "values": {"formation_energy_eV_per_atom": 0.005, "energy_above_hull_meV_per_atom": 145, "cohesive_energy_eV_per_atom": 4.32, "band_gap_eV": 0.0, "states_at_fermi_level_per_eV_per_atom": 0.78, "unenhanced_sommerfeld_coefficient_mJ_per_K2_per_mol_of_atoms": 1.84, "density_g_per_cm3": 5.84, "volume_Å3_per_atom": 32.94, "magnetic_order": "none", "dimensions_of_bonding": 3, "is_polar": true, "nearest_neighbours_Å": {"La–Co": 2.37, "La–Ru": 2.47}, "neighbours": {"La1": "1 Ru at 2.47 Å, 1 Co at 2.68 Å (Ru–La–Co 179°) and 7 La at 3.88 to 3.95 Å", "La2": "2 Co at 2.45 and 3.04 Å, 1 Ru at 2.72 Å and 10 La at 3.72 to 4.07 Å", "La3": "3 Co (1 at 2.46, 1 at 2.75 and 1 at 3.07 Å) and 6 La at 3.72 to 3.92 Å", "La4": "2 Co at 2.37 and 2.67 Å (180° apart) and 7 La at 3.83 to 3.93 Å", "La5": "2 Ru at 2.79 Å, 2 Co at 2.99 and 3.19 Å and 11 La at 3.86 to 4.19 Å", "La6": "3 Co (2 at 2.77 and 1 at 2.93 Å) and 7 La at 3.81 to 3.91 Å", "La7": "2 Co at 2.77 Å, 1 Ru at 3.00 Å and 7 La at 3.86 to 3.95 Å", "La8": "3 Co (2 at 2.78 and 1 at 2.97 Å), 1 Ru at 3.22 Å and 10 La at 3.81 to 4.13 Å", "Co1 and Co2": "6 La at 2.45 to 3.07 Å [octahedron, uneven bonds, angles 81 to 100°]", "Co3": "6 La (1 at 2.37 and 5 at 2.75 to 3.19 Å) [octahedron, uneven bonds, angles 82 to 99°]", "Ru": "6 La at 2.47 to 3.22 Å [octahedron, uneven bonds, angles 83 to 97°]"}, "lowest_mixture_of_other_formulas": [{"formula": "LaCo", "space_group": "P6_3/mmc", "share_of_atoms": 0.444, "formation_energy_eV_per_atom": -0.07, "structure_is_from": "our own calculations"}, {"formula": "La4Ru", "space_group": "I4_1/amd", "share_of_atoms": 0.417, "formation_energy_eV_per_atom": -0.244, "structure_is_from": "Alexandria"}, {"formula": "La4Co", "space_group": "I4_1/amd", "share_of_atoms": 0.139, "formation_energy_eV_per_atom": -0.05, "structure_is_from": "Alexandria"}], "energy_above_that_mixture_meV_per_atom": 145}, "structure": {"cell": {"a": 16.787, "b": 5.504, "c": 9.004, "beta": 108.14}, "sites": [["La", "2a", 0, 0, 0], ["La", "2a", 0.1021, 0, 0.6681], ["La", "2a", 0.204, 0, 0.3554], ["La", "2a", 0.3084, 0, 0.0256], ["La", "2a", 0.4244, 0, 0.6754], ["La", "2a", 0.5336, 0, 0.3197], ["La", "2a", 0.7692, 0, 0.7073], ["La", "2a", 0.879, 0, 0.3348], ["Co", "2a", 0.0519, 0, 0.3133], ["Co", "2a", 0.2539, 0, 0.7133], ["Co", "2a", 0.3567, 0, 0.303], ["Ru", "2a", 0.9485, 0, 0.7113]], "relaxed_in": "r²SCAN", "before_relaxation": {"source": "a calculated one from the Alexandria database", "space_group": "Cm", "cell": {"a": 16.848, "b": 5.558, "c": 8.96, "beta": 108.15}, "sites": [["La", "2a", 0, 0, 0], ["La", "2a", 0.0998, 0, 0.6589], ["La", "2a", 0.2108, 0, 0.3498], ["La", "2a", 0.3111, 0, 0.0092], ["La", "2a", 0.4277, 0, 0.6698], ["La", "2a", 0.5357, 0, 0.3155], ["La", "2a", 0.7697, 0, 0.6945], ["La", "2a", 0.8804, 0, 0.329], ["Co", "2a", 0.0503, 0, 0.309], ["Co", "2a", 0.2587, 0, 0.701], ["Co", "2a", 0.3622, 0, 0.3045], ["Ru", "2a", 0.9469, 0, 0.6992]]}}, "repeats": [{"of": "relaxation and ground state", "report": ["VASP relaxed La₈Co₃Ru again in r²SCAN, from our DFT code's structure but with its own starting spins, with VASP's own PAW files and energies of the elements. Our DFT code's values are in brackets.", "It has space group Cm, with a = 16.815 Å (16.787 Å), b = 5.508 Å (5.504 Å), c = 9.044 Å (9.004 Å), β = 108.14° (108.14°), and no atom shifted by more than 0.022 Å within the cell.", "Formation energy: 0.006 eV per atom (0.005).", "Volume: 33.17 Å³ per atom (32.94).", "Gap: 0.00 eV (0.00).", "Net moment: 0.53 μB per formula unit (0.00).", "Largest site moment: 0.04 μB (0.00).", "Magnetism: undecided, since no order with opposed spins was tried. The results here are for parallel spins, which make it ferromagnetic, with a net moment of 0.53 μB per formula unit (μ₀M = 0.015 T). The moments within atomic spheres, whose radii are about 0.4 of each atom's shortest bond and so grow with it, are La1 0.04, La4 0.03 μB. DFT often gives a metal weak moments that the real one lacks, so these may not be real.", "This is the lowest state found from two collinear starts."], "run_times": {"this_calculation": ["The learned potential PET-OMat, finite-difference Hessian to precondition DFT's relaxation (12 atoms): 9 s on 4 vCPUs (AMD EPYC)."]}}], "notes_on_the_results": {"notes": ["No lower state came from starting with parallel spins."]}, "run_times": {"relaxation_and_ground_state": ["The learned potential PET-OMat, first guess at the structure, which DFT may not use (12 atoms): 13 s on 4 vCPUs (AMD EPYC).", "Our DFT code, r²SCAN single point (12 atoms, 30 k-points, spin-polarised): 3.8 min on 4 vCPUs (Intel Xeon).", "Our DFT code, r²SCAN single point, 4 runs (12 atoms): from 16 s (135 k-points, light settings) to 1.8 min (135 k-points, spin-polarised, light settings) on 16 vCPUs (Intel Xeon), summing to 4.0 min.", "Our DFT code, r²SCAN relaxation (12 atoms, 120 k-points, 7 steps): 73 s on 16 vCPUs (Intel Xeon).", "Our DFT code, r²SCAN single point with band energies (12 atoms, 135 k-points, bands at 164 k-points): 79 s on 16 vCPUs (Intel Xeon).", "Together these used 2.0 vCPU-hours."]}}